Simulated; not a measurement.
{"formula": "C5H8CuO5", "space_group": "P2_1/c", "property": "band gap and magnetic moments under pressure", "method": {"name": "r²SCAN+rVV10, from cells of slightly less and more volume with the shape and atoms relaxed, at 0 K", "program": "dft", "known_error": "In our tests of r²SCAN on nine mostly stiff crystals without moments, the gap's dE/d ln V was on average 1.0 eV from the measured one and its dE/dP 7 meV per GPa, though a soft crystal's error per GPa can be many times that, and those tests say nothing of a magnet's slopes."}, "notes": ["Its molecules, chains or layers are only weakly bound to one another, so the modulus, and any slope per GPa, is rough.", "The remaining notes are on the crystal's structure and ground state.", "r²SCAN binds monovalent Cu in oxides too weakly against divalent Cu and the metal, by about 0.1 eV for each Cu atom in our test against measurement. So it makes Cu₂O unstable against CuO and Cu, though the real one is stable.", "Without a U, the gap in r²SCAN+rVV10 of a compound with moments on an open d shell can be several times too narrow.", "r²SCAN+rVV10 can choose the wrong magnetic order, or give one to a crystal that really has none."], "caution": "Some of these results are doubtful; see the notes after them.", "structure": {"cell": {"a": 8.591, "b": 8.476, "c": 9.25, "beta": 105.35}, "sites": [["Cu", "4e", 0.1683, 0.1326, 0.3745], ["H", "4e", 0.1467, 0.5802, 0.0712], ["H", "4e", 0.1856, 0.0952, 0.6392], ["H", "4e", 0.192, 0.6382, 0.395], ["H", "4e", 0.3265, 0.732, 0.0183], ["H", "4e", 0.4003, 0.5924, 0.4589], ["H", "4e", 0.4133, 0.5136, 0.8592], ["H", "4e", 0.444, 0.7013, 0.787], ["H", "4e", 0.4709, 0.0322, 0.7723], ["C", "4e", 0.1267, 0.6272, 0.6742], ["C", "4e", 0.2451, 0.1187, 0.0938], ["C", "4e", 0.2719, 0.5581, 0.6261], ["C", "4e", 0.2982, 0.6447, 0.4904], ["C", "4e", 0.4235, 0.5766, 0.759], ["O", "4e", 0.0725, 0.5553, 0.7709], ["O", "4e", 0.0681, 0.7445, 0.1182], ["O", "4e", 0.2031, 0.0199, 0.5645], ["O", "4e", 0.2104, 0.2071, 0.1916], ["O", "4e", 0.2628, 0.1703, 0.9718]], "relaxed_in": "r²SCAN+rVV10", "starting_structure": "a measured one from the Crystallography Open Database"}, "values": {"gap_slope_with_pressure_meV_per_GPa": -4.1, "gap_slope_with_log_volume_eV": 0.09, "least_direct_gap_slope_with_log_volume_eV": 0.06, "log_moment_slope_with_log_volume": -0.01, "hydrostatic_bulk_modulus_GPa": 22.0}, "ground_state": {"method": "r²SCAN+rVV10", "program": "dft", "energy_above_hull_meV_per_atom": 131, "band_gap_eV": 1.81, "magnetic_order": "ferromagnetic", "kind_of_order_is_decided_in_this_method": false}, "notes_on_the_results": {"notes": ["With 2% less and more volume (steps of 0.02 in ln V), and the shape and atoms relaxed, in the same magnetic order, the pressure changes by +0.49 and −0.39 GPa, which is a bulk modulus of 22.0 GPa. Each 1% of volume changes a by 0.68%, b by 0.13% and c by 0.22%, and the angles too.", "The r²SCAN+rVV10 gap changes by −3 meV when squeezed and by +1 meV when stretched, so dE/d ln V is 0.09 eV and dE/dP is −4.1 meV per GPa. The two sides differ, so that slope is rough.", "The least direct gap changes by −2 meV when squeezed and by 0 meV when stretched, so its dE/d ln V is 0.06 eV and its dE/dP is −2.8 meV per GPa. The two sides differ, so that slope is rough.", "The integral of the spin density's size, which is 0.06 μB per atom, changes by +0.02% when squeezed and by −0.02% when stretched, so d ln m/d ln V is −0.01. The net moment doesn't change.", "A slope of under 1 eV in the volume is within the method's error, so even its sign is unsure.", "The remaining notes are on the crystal's structure and ground state.", "The magnetic order is undecided, since the lowest states are too close to rank with confidence."]}, "run_times": {"this_property": ["r²SCAN+rVV10 relaxation in a fixed cell, 9 runs (76 atoms, 72 k-points, spin-polarised): from 42 s (2 steps) to 3.9 min (9 steps) on 16 vCPUs, summing to 19 min.", "r²SCAN+rVV10 single point with band energies, 3 runs (76 atoms, 72 k-points, bands at 48 k-points, spin-polarised): 42 to 60 s each on 16 vCPUs (AMD EPYC), summing to 2.5 min.", "Together these used 5.7 vCPU-hours."]}}